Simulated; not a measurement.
{"formula": "Sr2Ir(OH)8", "space_group": "P2_1/c", "property": "surface energy and band edges", "of": {"face": "(0 1 0)", "termination": "H, with O at 0.32 Å beneath it as cut"}, "method": {"name": "r²SCAN on a slab, with HSE06 for the band edges that are marked so", "program": "dft", "known_error": "Magnets with a gap are untested, and on ten faces of other crystals ionisation energies were on average 0.8 eV too low in r²SCAN and 0.4 eV off in HSE06, and up to 1.7 and 1.1 too low."}, "notes": ["The slab was started in the crystal's magnetic order, and no other was tried at the face.", "The moments are sizes, for each element's outermost atoms, however deep those lie. Each is within a sphere whose radius is about 0.4 of its atom's shortest bond, so a change in that bond at the face changes the value by that alone.", "The cut isn't flat, but goes round some atoms.", "The cut breaks 12.2 Sr–O (2.49 to 2.76 Å) bonds per nm², besides 12.2 H···O (1.98 to 2.22 Å) hydrogen bonds, for the two new faces together.", "The slab's atoms weren't shaken in DFT, so any distortion that orders the orbitals at the face may have been missed. In our tests with a U on six faces whose ions have a choice of orbitals, shaking lowered two surface energies, by 12 and 23%.", "The slab is bare and stoichiometric. A learned potential (PET-OMat) chose its cut and starting positions, from which r²SCAN relaxed it, with its middle held. A reconstruction may have been missed.", "The values leave out spin–orbit coupling.", "The remaining notes are on the crystal's structure and ground state.", "The magnetic orders were compared without spin–orbit coupling, which is strong on Ir, and can change which is lowest.", "r²SCAN can choose the wrong magnetic order, or give one to a crystal that really has none."], "caution": "The crystal's structure or ground state is in some doubt; see the notes after the results.", "structure": {"cell": {"a": 5.966, "b": 11.012, "c": 5.955, "beta": 112.73}, "sites": [["Sr", "4e", 0.2768, 0.1263, 0.6065], ["Ir", "2a", 0, 0, 0], ["O", "4e", 0.0224, 0.1695, 0.8758], ["O", "4e", 0.1144, 0.5629, 0.2495], ["O", "4e", 0.3485, 0.0272, 0.2324], ["O", "4e", 0.4388, 0.7299, 0.4715], ["H", "4e", 0.1393, 0.695, 0.734], ["H", "4e", 0.2395, 0.6259, 0.3346], ["H", "4e", 0.3611, 0.7406, 0.0761], ["H", "4e", 0.411, 0.0912, 0.1607]], "relaxed_in": "r²SCAN", "starting_structure": "a measured one from the Crystallography Open Database", "slab": {"atoms": 76, "thickness_A": 22.0, "surface_cell": {"a": 5.96, "b": 5.97, "gamma": 67.3}}}, "values": {"surface_energy_J_per_m2": 0.44, "ionisation_energy_eV": 4.27, "electron_affinity_eV": 3.53, "ionisation_energy_hse06_eV": 5.28, "electron_affinity_hse06_eV": 3.14, "gap_at_face_eV": 0.75, "tensile_surface_stress_averaged_over_directions_N_per_m": 0.6, "outer_atoms_move_out_from_slab_middle_A": {"H": 0.41}, "moment_within_spheres_of_topmost_atoms_μB": {"Ir": 0.5}, "their_moment_within_spheres_in_the_crystal_μB": {"Ir": 0.5}}, "ground_state": {"method": "r²SCAN", "program": "dft", "energy_above_hull_meV_per_atom": 0, "magnetic_order": "ferromagnetic", "kind_of_order_is_decided_in_this_method": false}, "notes_on_the_results": {"notes": ["The remaining notes are on the crystal's structure and ground state.", "The magnetic order is undecided, since the lowest states are too close to rank with confidence.", "The gap depends on the order: in r²SCAN and on the same k-points, another state, with opposed spins and no net moment, has a gap that is 0.06 eV wider.", "Without a U, the gap in r²SCAN of a compound with moments on an open d shell can be several times too narrow."]}, "run_times": {"this_property": ["The learned potential PET-OMat, first guess at the structure, which DFT may not use (38 atoms): 11 s on 4 vCPUs (AMD EPYC).", "The learned potential PET-OMat, screening and relaxations of candidate slabs, 4 runs: from 3.5 min (at most 96 atoms, 1 face) to 25 min (at most 200 atoms, 12 faces) on 16 vCPUs (AMD EPYC), summing to 39 min.", "r²SCAN relaxation in a fixed cell, 5 runs (spin-polarised, cell with vacuum): from 48 s (38 atoms, 16 k-points, 6 steps) to 2.9 min (76 atoms, 16 k-points, 7 steps) on 16 vCPUs, summing to 8.2 min.", "r²SCAN single point, 10 runs (spin-polarised): from 10 s (38 atoms, 9 k-points, cell with vacuum) to 79 s (114 atoms, 15 k-points, cell with vacuum) on 16 vCPUs, summing to 7.5 min.", "r²SCAN single point with band energies, 4 runs (spin-polarised): from 12 s (38 atoms, 20 k-points, bands at 1 k-point) to 1.7 min (76 atoms, 25 k-points, bands at 38 k-points, cell with vacuum) on 16 vCPUs, summing to 3.5 min.", "HSE06 single point with band energies (38 atoms, 20 k-points, bands at 3 k-points, spin-polarised): 1.7 min on 16 vCPUs (Intel Xeon).", "HSE06 single point, 2 runs (spin-polarised, cell with vacuum): 1.8 min (38 atoms, 9 k-points) and 2.6 min (76 atoms, 6 k-points) on 16 vCPUs.", "Together these used 17 vCPU-hours.", "These runs were for 3 cuts of its faces together."]}}